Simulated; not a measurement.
{"formula": "Li5RhO4", "space_group": "P2/m", "property": "relaxed structure and formation energy", "method": {"name": "r²SCAN", "program": "dft", "known_error": "On oxides and halides in our tests, it missed measured formation enthalpies by 0.07 eV per atom and volumes by 1% on average. Its competing phases and elements may have used any of our builds. Put on one zero, their energies agreed within 0.13 meV per atom in nine of ten, but about one magnetic run in fifty ended in another state."}, "notes": ["A learned potential took the relaxation's first steps, and DFT finished it. No distortion of lower symmetry was looked for, except any that an order of spins or orbitals brings, so the crystal may be unstable against one.", "The hull is built from a list of measured and predicted phases of these elements, in the same method. Most of those were relaxed by a learned potential and then loosely by DFT, which in a few left the potential's cell as it was.", "In our tests the cohesive energies of 22 transition metals missed by 0.4 eV per atom on average, and a compound carries its elements' errors in proportion.", "A label such as Li1 counts that element's sites, in the structure's order.", "The formation energy is relative to bcc Li, fcc Rh and O₂ molecules.", "Our list of phases has no other structure of this formula, so none was compared.", "In our tests on compounds of Rh, Ir, Pd, Pt or Au with oxygen or a halogen, the gap in r²SCAN was typically 30 to 50% narrower than HSE06's, which may itself be too wide."], "structure": {"cell": {"a": 4.956, "b": 3.153, "c": 5.341, "beta": 90.69}, "sites": [["Li", "1a", 0, 0, 0], ["Li", "2m", 0.3659, 0, 0.6766], ["Li", "2n", 0.3403, 0.5, 0.1562], ["Rh", "1f", 0, 0.5, 0.5], ["O", "2m", 0.2215, 0, 0.343], ["O", "2n", 0.2525, 0.5, 0.8205]], "relaxed_in": "r²SCAN", "before_relaxation": {"source": "a calculated one from the Open Quantum Materials Database", "space_group": "P2/m", "cell": {"a": 4.944, "b": 3.169, "c": 5.389, "beta": 90.48}, "sites": [["Li", "1a", 0, 0, 0], ["Li", "2m", 0.3661, 0, 0.6773], ["Li", "2n", 0.3399, 0.5, 0.1572], ["Rh", "1f", 0, 0.5, 0.5], ["O", "2m", 0.2225, 0, 0.3425], ["O", "2n", 0.2509, 0.5, 0.8227]]}}, "values": {"formation_energy_eV_per_atom": -1.749, "energy_above_hull_meV_per_atom": 12, "cohesive_energy_eV_per_atom": 4.22, "band_gap_eV": 1.84, "gap_is_direct": true, "least_direct_gap_eV": 1.84, "density_g_per_cm3": 4.01, "volume_Å3_per_atom": 8.35, "magnetic_order": "none", "dimensions_of_bonding": 3, "is_polar": false, "nearest_neighbours_Å": {"Li–O": 1.84, "Rh–O": 2.1}, "neighbours": {"Li1": "6 O (2 at 2.12 and 4 at 2.24 Å) [LiO₆ octahedron, angles 85 to 95°]", "Li2": "4 O (2 at 1.84, 1 at 1.91 and 1 at 2.05 Å) [LiO₄ tetrahedron, uneven bonds, angles 106 to 117°]", "Li3": "4 O (1 at 1.84, 2 at 1.96 and 1 at 2.02 Å), 5 Li (1 at 2.31, 2 at 2.32 and 2 at 2.45 Å) and 1 Rh at 2.51 Å [LiO₄ tetrahedron, angles 106 to 115°]", "Rh": "6 O (4 at 2.10 and 2 at 2.11 Å) and 6 Li (2 at 2.51 and 4 at 2.57 Å) [RhO₆ octahedron, angles 83 to 97°]", "O1": "5 Li at 1.91 to 2.12 Å and 2 Rh at 2.10 Å", "O2": "6 Li (3 at 1.84, 1 at 2.02 and 2 at 2.24 Å) and 1 Rh at 2.11 Å"}, "shortest_distances_of_other_pairs_Å": {"Rh–Rh": 3.15}, "lowest_mixture_of_other_formulas": [{"formula": "Li2O", "space_group": "Fm-3m", "share_of_atoms": 0.568, "formation_energy_eV_per_atom": -1.982, "structure_is_from": "the Materials Project"}, {"formula": "Li23Rh17O40", "space_group": "P-1", "share_of_atoms": 0.421, "formation_energy_eV_per_atom": -1.508, "structure_is_by_analogy": true}, {"formula": "Rh", "share_of_atoms": 0.011}], "energy_above_that_mixture_meV_per_atom": 12}, "notes_on_the_results": {"notes": ["Through its 6 O, Li1 shares edges with 8 Li and 4 Rh, and corners with 12 Li (Li–O–Li 118 to 171°). Through its 4 O, Li2 shares edges with 4 Li and 2 Rh, and corners with 10 Li (Li–O–Li 110 to 171°) and 2 Rh. Through its 4 O, Li3 shares edges with 5 Li and 1 Rh, and corners with 8 Li (Li–O–Li 107 to 122°) and 4 Rh. Through its 6 O, Rh shares edges with 10 Li and 2 Rh, and corners with 12 Li.", "The relaxed crystal is itself among the listed phases, one from OQMD.", "No moments survive from a start with parallel spins.", "The band gap is direct, at the zone-boundary point k = (0.5, 0, −0.5). Here k is in the reciprocal axes of the conventional cell."]}, "run_times": {"relaxation_and_ground_state": ["The learned potential PET-MAD, first guess at the structure, which DFT may not use (10 atoms): 14 s on 4 vCPUs (Intel Xeon).", "r²SCAN single point, 2 runs (10 atoms): 8 s (120 k-points, spin-polarised) and 8 s (450 k-points) on 4 vCPUs (Intel Xeon).", "r²SCAN relaxation (10 atoms, 120 k-points, 6 steps): 9 s on 4 vCPUs (Intel Xeon).", "r²SCAN single point with band energies, 3 runs (10 atoms, 120 k-points): from 5 s (bands at 31 k-points) to 6 s (bands at 197 k-points) on 4 vCPUs (Intel Xeon), summing to 16 s.", "Together these used 3.7 vCPU-minutes."]}}